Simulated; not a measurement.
{"formula": "Mn2V2O7", "space_group": "C2/m", "property": "magnetic ground state among collinear orders", "method": {"name": "r²SCAN+U (U = 1.7 eV on Mn and 1 eV on V)", "program": "dft", "known_error": "On oxides and halides with a U in our tests, it told rightly whether a magnet has a net moment or is an antiferromagnet in 158 of 184, missed measured ordered moments by 0.3 μB on average, and gave an order to 10 of 11 that really have none."}, "notes": ["The moments are spins alone, and a site's is that within a sphere whose radius is about 0.4 of its atom's shortest bond.", "In our tests on oxides of divalent Mn or Ni, the gap in r²SCAN with a U was mostly too narrow, by up to 1.8 eV."], "caution": "Some of these results are doubtful; see the notes after them.", "values": {"magnetic_order": "ferromagnetic", "kind_of_order_is_decided_in_this_method": true, "net_moment_μB_per_formula_unit": 10.0, "magnetisation_T": 0.83, "site_moments_μB": {"Mn": 4.14, "V": 0.2}, "list_of_orders": [{"order": "parallel spins", "energy_meV_per_magnetic_atom": 0}, {"order": "spins opposed in none of the Mn–Mn pairs at 3.30 Å, none at 3.46 Å and all at 4.98 Å", "energy_meV_per_magnetic_atom": 0.5}, {"order": "spins opposed in all of the Mn–Mn pairs at 3.30 Å, none at 3.46 Å and all at 4.98 Å", "energy_meV_per_magnetic_atom": 5.3}, {"order": "spins opposed in all of the Mn–Mn pairs at 3.30 Å, none at 3.46 Å and none at 4.98 Å", "energy_meV_per_magnetic_atom": 5.6}]}, "measured": ["Measured on Mn2V2O7 (alpha, triclinic, P-1): ordered moment 5.19 μB (single crystal, for Mn, 4 K, single-crystal neutron diffraction refinement)."], "structure": {"cell": {"a": 6.584, "b": 8.742, "c": 4.983, "beta": 102.82}, "sites": [["Mn", "4g", 0, 0.311, 0], ["V", "4i", 0.2394, 0, 0.4013], ["O", "2c", 0, 0, 0.5], ["O", "4i", 0.4134, 0, 0.7189], ["O", "8j", 0.2324, 0.1624, 0.21]], "relaxed_in": "r²SCAN+U (U = 1.7 eV on Mn and 1 eV on V)", "starting_structure": "a measured one from the Crystallography Open Database"}, "ground_state": {"method": "r²SCAN+U", "program": "dft", "energy_above_hull_meV_per_atom": 0}, "notes_on_the_results": {"notes": ["By their coarse meshes of k-points, the list's energies can be several meV off.", "The pairs that O bridges at over 140° are V–O–V at 3.50 Å (180°).", "This is the lowest state found from 13 collinear starts. The list's distances and energies, per Mn, are from rougher runs with fewer k-points, on the structure relaxed from parallel spins. With the full k-points, and relaxed only where that promised a gain, the best other state lies 0.5 meV per Mn higher. The list leaves out further states, from +7.2 up."]}}